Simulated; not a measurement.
{"formula": "Ba3(BO3)(PO4)", "space_group": "P6_3mc", "property": "elastic stiffness", "method": {"name": "r²SCAN, from the stresses under strains of about 1% with the atoms relaxed, at 0 K", "program": "dft", "known_error": "In our tests of r²SCAN on semiconductors and insulators without moments, the bulk modulus was typically 6% from the measured one (167 crystals), and the shear modulus 4%, mostly too high (57)."}, "notes": ["The constants are the independent ones, in Voigt's notation, with x along a and y in the plane of a and b.", "The first three moduli are a polycrystal's, as Hill's means of Reuss's and Voigt's bounds, and they give the sound speeds and the Debye temperature. The hydrostatic bulk modulus is a single crystal's, in the limit of zero pressure. The minimum conductivity is Cahill's estimate of what vibrations alone would carry in the same solid fully disordered, at high temperature, and isn't the crystal's.", "An elastically stable crystal can still have unstable vibrations.", "The remaining notes are on the crystal's structure and ground state.", "The gap in r²SCAN is typically 20 to 30% too narrow, by our tests."], "structure": {"cell": {"a": 5.521, "c": 14.723}, "sites": [["Ba", "2a", 0, 0, 0], ["Ba", "2b", "1/3", "2/3", 0.1213], ["Ba", "2b", "1/3", "2/3", 0.8374], ["B", "2b", "1/3", "2/3", 0.4787], ["P", "2a", 0, 0, 0.2231], ["O", "2a", 0, 0, 0.3276], ["O", "6c", 0.1511, 0.8489, 0.6866], ["O", "6c", 0.4786, 0.5214, 0.478]], "relaxed_in": "r²SCAN", "starting_structure": "a calculated one from the Materials Project"}, "values": {"bulk_modulus_GPa": 69.4, "shear_modulus_GPa": 28.5, "young_modulus_GPa": 75.1, "poisson_ratio": 0.32, "elastically_stable": true, "elastic_constants_GPa": {"C11": 107, "C12": 64.5, "C13": 38.0, "C33": 129, "C44": 29.3}, "density_g_per_cm3": 4.83, "hydrostatic_bulk_modulus_GPa": 69.4, "bulk_modulus_bounds_GPa": [69.4, 69.4], "shear_modulus_bounds_GPa": [27.3, 29.6], "universal_anisotropy_index": 0.41, "bulk_over_shear_modulus": 2.44, "young_moduli_along_x_y_z_GPa": [66.8, 66.8, 112], "linear_compressibilities_along_x_y_z_per_TPa": [4.72, 4.72, 4.97], "longitudinal_sound_speed_km_per_s": 4.71, "transverse_sound_speed_km_per_s": 2.43, "mean_sound_speed_km_per_s": 2.72, "debye_temperature_K": 320, "minimum_lattice_thermal_conductivity_W_per_m_K": 0.83}, "measured": ["Measured: density 4.883 g/cm³ (hexagonal, calculated from X-ray cell)."], "ground_state": {"method": "r²SCAN", "program": "dft", "energy_above_hull_meV_per_atom": 29, "magnetic_order": "none"}, "run_times": {"this_property": ["r²SCAN relaxation in a fixed cell for the elastic constants, 5 runs (24 atoms, 54 k-points): from 18 s (4 steps) to 53 s (6 steps) on 16 vCPUs (AMD EPYC), summing to 2.6 min."]}}